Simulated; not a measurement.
{"step": "Mo(NH2)F6* → Mo(NH)F6* + H*", "face": "β-Mo₂N(001)", "about": "Part of a network of reactions for the thermal atomic layer deposition of Mo2N on itself. The slab was cut from the crystal at rev-vdW-DF2's lattice (a = 4.244, c = 7.987 Å), and is 10.3 Å thick, with its lowest 67% of atoms held and Mo and N outermost. In rev-vdW-DF2 it had the lowest surface energy of 12 endings with the film's own formula, of 8 low-index faces that aren't polar, each in its smallest cell. In rev-vdW-DF2's tests of this slab with Cl, CO and an adatom, a finer k-mesh than the energies' moved an energy of adsorption by up to 0.03 eV (1.3%), a wider cell (where the site was the same) by 0.01 eV (0.4%), and more held layers by 0.01 eV (0.6%), where the percentages are of those energies' mean size. In rev-vdW-DF2 3.5% of the bulk crystal's phonon modes are imaginary, down to 125i cm⁻¹, so it may distort, though this slab didn't. By that functional's static energies this ending would take up more N wherever the film is stable, so a lone fragment here binds to a face that would probably be partly covered. Vibrations are taken on a rigid slab, so by the reduced mass the stretch of a bond to one of its N, other than H's, can be a quarter or more too low. The film is taken to be this form of the crystal, though it may grow in another, or be amorphous.", "method": "Plane-wave PAW DFT in our DFT code. rev-vdW-DF2 made the structures and vibrations, from starts that learned potentials proposed, and r²SCAN+rVV10, optB88-vdW and RPBE are single points on those structures. optB88-vdW is close kin to rev-vdW-DF2, so their agreement shows little, and RPBE has no dispersion, so it binds large fragments too weakly. A star marks what is adsorbed. Each fragment is alone in its cell on a clean face, where a film that grows is crowded and rough. Energies are electronic, with no zero-point energy unless they say so. The slab is Mo72N36, with its lowest 72 atoms held, in a cell of 1.08 nm² by 27.5 Å, with a dipole correction. Its k-mesh is 2×2 shifted for structures and 3×3 shifted for energies, which are extrapolated from a Gaussian smearing of 0.2 eV. Each energy had a search for lower electronic states. rev-vdW-DF2's also tested for a magnet, and the other methods have spin only where it found one. Wavenumbers are with the slab held still, so by the reduced mass the stretch of a bond to one of its atoms is too low, by up to about half where that atom is much the lighter. Reactants and products are each at their lowest found, and apart, from runs that aren't among those timed here. Atoms count as bonded within 1.22 times the sum of their covalent radii plus 0.1 Å, and hollows of different stacking aren't told apart.", "search": "The learned potential PET-MAD began 18 scans and 40 guesses with the bonds half made, and refined the lowest, which it also tried at 24 other places. Another learned potential climbed from 32 copies of the lowest tops. DFT tried 2 of the lowest paths, and a lower one may exist. Moves between sites and conformers are taken to be faster than the step. One calculator jumped between all these structures, which is the likely cause of any warning on its trajectory's energy.", "known_errors": ["Against 15 barriers of small molecules on Ru, Rh, Ir and NiAl, derived from measurements (three are those of functionals that match molecular beams, one of them RPBE), the mean absolute error was 0.41 eV (46% of the mean size) in rev-vdW-DF2, 0.50 (55%) in r²SCAN+rVV10, 0.35 (39%) in optB88-vdW and 0.16 (18%) in RPBE. On average rev-vdW-DF2 put the 7 from the gas 0.56 eV (77%) too low, the 5 splittings on the surface 0.29 eV (31%) too low and the 3 recombinations 0.28 eV (22%) too high. In rev-vdW-DF2, 29 differences between them of over 0.2 eV (0.87 on average) were 58% off, and 86% had the right sign. So rev-vdW-DF2 missed our pass mark (0.2 eV and 25%, with differences under 50% off and 85% right in sign). RPBE met it. Trends between faces are barely tested. No measured case had a halogen, a precursor or a large ligand, or was on Mo or a silicide.", "In all 26 whole reactions that were checked against tabulated enthalpies (of metal halides, carbonyls and RuO₄), all four methods put the way from the gaseous precursor to the film too far uphill, by a mean 1.6 to 1.9 eV a molecule (47% to 57% of the mean size). Their spread doesn't show this error, and how it's shared among the steps is unknown.", "A random 162 steps were searched again on PET-MAD alone, about three times as hard and from another seed. In rev-vdW-DF2 its top was over 0.1 eV lower (about 14% of a typical barrier) in 24, and that much higher in 11. Only 10 of the lower ones were converged saddles that lead to the products, and those were at most 0.5 eV lower.", "As a test of the program alone, VASP made r²SCAN+rVV10 single points on the same structures for 1099 steps of smaller fragments without spin. Its barriers differed from our DFT code's by a mean 0.004 eV (0.6% of their mean size), and by at most 0.03."], "outcome": "The top is a saddle that was converged on DFT's forces, with a negative curvature along its mode. DFT relaxations from its two sides gave the structures before and after it. Those could stop at 0.05 eV/Å, so either may be a shelf and no true minimum.", "top_above_the_reactants_eV": {"rev-vdW-DF2": 1.23, "r²SCAN+rVV10": 1.37, "optB88-vdW": 1.28, "RPBE": 1.33, "range": "0.14 eV, 11% of their mean size (0.14 eV without RPBE)"}, "reaction_energy_eV": {"rev-vdW-DF2": 0.32, "r²SCAN+rVV10": 0.44, "optB88-vdW": 0.37, "RPBE": 0.43, "range": "0.12 eV, 31% of their mean size (0.12 eV without RPBE)", "signs": "agree"}, "rates": {"about": "By transition-state theory, at kT/h over the highest in free energy of the top and the two sides, with no tunnelling, diffusion or count of equivalent paths. Where two fragments meet, a constant is per site, and is to be multiplied by both coverages. The adsorbate's atoms vibrate harmonically on a rigid slab, with imaginary modes and those under 50 cm⁻¹ raised to that, which understates the entropy of what is loosely bound.", "°C": [200, 300, 400], "forward": {"rev-vdW-DF2_zero_point_change_to_the_top_eV": -0.21, "rev-vdW-DF2_prefactor_over_the_top_at_300_°C_per_s": "7.1e+12", "log10_rate_constant_per_s": {"rev-vdW-DF2": [1.9, 3.9, 5.3], "r²SCAN+rVV10": [0.5, 2.7, 4.2], "optB88-vdW": [1.4, 3.5, 4.9], "RPBE": [0.9, 3.0, 4.5], "range": [1.4, 1.2, 1.1], "range_without_RPBE": [1.4, 1.2, 1.1]}}, "backward": {"rev-vdW-DF2_zero_point_change_to_the_top_eV": 0.01, "rev-vdW-DF2_prefactor_over_the_top_at_300_°C_per_s": "6.0e+12", "log10_rate_constant_per_s": {"rev-vdW-DF2": [2.9, 4.7, 5.9], "r²SCAN+rVV10": [2.7, 4.5, 5.8], "optB88-vdW": [3.0, 4.7, 5.9], "RPBE": [3.1, 4.8, 6.0], "range": [0.4, 0.3, 0.2], "range_without_RPBE": [0.3, 0.2, 0.1]}}}, "in_rev-vdW-DF2": {"apart": {"Mo(NH2)F6*": "F to 1 Mo (×3); N to 1 Mo", "Mo(NH)F6*": "F to 1 Mo (×3); N to 1 Mo", "H*": "H to 4 Mo"}, "along_the_path": {"before": {"eV_against_the_top_on_the_structures_mesh": -1.23, "parting_N8–H9_Å": 1.03, "bonded": "F to 1 Mo (×3); N to 1 Mo"}, "top": {"eV_against_the_top_on_the_structures_mesh": 0.0, "parting_N8–H9_Å": 1.5, "bonded": "F to 1 Mo (×3); N to 1 Mo; H to 1 Mo"}, "after": {"eV_against_the_top_on_the_structures_mesh": -0.85, "parting_N8–H9_Å": 2.86, "bonded": "F to 1 Mo (×3); N to 1 Mo; H to 4 Mo"}}, "at_the_top": {"bonds_to_the_slab_Å": {"F3–Mo(s)": [2.09], "F4–Mo(s)": [2.01], "F6–Mo(s)": [2.02], "N8–Mo(s)": [2.1], "H9–Mo(s)": [1.92]}, "own_bonds_Å": {"Mo1–F2": 1.88, "Mo1–F3": 2.17, "Mo1–F4": 2.19, "Mo1–F5": 1.88, "Mo1–F6": 2.19, "Mo1–F7": 1.86, "Mo1–N8": 2.02}, "bader_charge_e": -1.85, "bader_charges_e": {"Mo1": 2.6, "F2": -0.57, "F3": -0.68, "F4": -0.67, "F5": -0.56, "F6": -0.69, "F7": -0.55, "N8": -1.07}, "work_function_eV": {"clean": 4.15, "with_it": 5.89}, "d_band_centre_of_the_bonded_atoms_when_clean_eV": -0.3, "moment_of_the_cell_μB": 0.87, "largest_move_of_a_slab_atom_Å": 0.3, "wavenumbers_cm-1": "1301i 57 71 73 126 141 163 174 185 205 232 252 254 280 297 318 332 391 437 465 466 526 574 585 627 656 789 1054 1212 3334", "structure_Å": "Mo1 0.00 0.00 2.84; F2 0.29 -1.50 3.94; F3 -1.30 1.33 1.71; F4 1.16 1.50 1.74; F5 -1.57 0.15 3.86; F6 -1.40 -1.30 1.76; F7 1.00 0.97 4.07; N8 1.32 -1.08 1.76; H9 2.56 -0.64 1.04; H10 1.66 -1.89 2.31; Mo(s) -1.59 1.55 -0.34; Mo(s) 1.43 1.65 -0.25; Mo(s) -1.66 -1.48 -0.23; Mo(s) 1.39 -1.38 -0.31"}}, "doubts": ["Some of these results are doubtful; see the notes after them."], "notes_on_the_results": {"doubts": ["Mo(NH2)F6* has a moment in r²SCAN+rVV10 that differs from rev-vdW-DF2's by over 2 μB, so that energy may include the slab's own magnetism.", "Mo(NH)F6* has a moment in r²SCAN+rVV10 that differs from rev-vdW-DF2's by over 2 μB, so that energy may include the slab's own magnetism.", "The top has a moment in r²SCAN+rVV10 that differs from rev-vdW-DF2's by over 2 μB, so that energy may include the slab's own magnetism."]}, "run_times": ["a search for a fragment's poses with the learned potential PET-MAD (118 atoms): 1,110 s on 16 vCPUs (Intel Xeon).", "a search for a step's saddles with the learned potential PET-MAD (118 atoms): 980 s on 16 vCPUs (Intel Xeon).", "rev-vdW-DF2 search for a saddle and its ends in our DFT code, with the learned potential PET-MAD choosing the steps (118 atoms): 2,734 s on 16 vCPUs (AMD EPYC).", "rev-vdW-DF2 relaxation of a slab in our DFT code (108 atoms): 56 s on 16 vCPUs (AMD EPYC).", "rev-vdW-DF2 single point on a slab in our DFT code, with a search for lower electronic states, 2 runs (108 atoms): 31 to 1,487 s each on 16 vCPUs (AMD EPYC, Intel Xeon).", "r²SCAN+rVV10 single point on a slab in our DFT code, with a search for lower electronic states (108 atoms): 227 s on 16 vCPUs (AMD EPYC).", "optB88-vdW single point on a slab in our DFT code, with a search for lower electronic states (108 atoms): 95 s on 16 vCPUs (Intel Xeon).", "RPBE single point on a slab in our DFT code, with a search for lower electronic states (108 atoms): 122 s on 16 vCPUs (Intel Xeon).", "searches for saddles and their ends with a learned potential, and not DFT (118 atoms): 31 s on one shared H100.", "rev-vdW-DF2 single point on a slab in our DFT code, with a search for lower electronic states (118 atoms): 496 s on 32 vCPUs (Intel Xeon).", "r²SCAN+rVV10 single point on a slab in our DFT code, with a search for lower electronic states (118 atoms): 1,998 s on 32 vCPUs (AMD EPYC).", "optB88-vdW single point on a slab in our DFT code, with a search for lower electronic states (118 atoms): 701 s on 32 vCPUs (AMD EPYC).", "RPBE single point on a slab in our DFT code, with a search for lower electronic states (118 atoms): 419 s on 32 vCPUs (Intel Xeon).", "rev-vdW-DF2 force constants of an adsorbate by finite differences in our DFT code, 2 runs (118 atoms): 1,233 to 1,658 s each on 16 vCPUs (AMD EPYC, Intel Xeon)."]}